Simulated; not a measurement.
{"formula": "Sc5Te", "space_group": "Cm", "property": "Bader charges", "method": {"name": "r²SCAN, with Bader's analysis of the density", "program": "our DFT code", "known_error": "In our tests on over 100 crystals, our DFT code's and VASP's mean charges of an element differed by 0.01 e in the median, and by about 0.3 e at most, in perchlorates, where our DFT code's match a calculation with all the electrons."}, "notes": ["A Bader charge is not an oxidation state: in a salt it's usually smaller, and in an alloy it also counts how the atoms share the space.", "Our own script averages the atoms' charges, and gives any maximum of the density on a bond between two like atoms of a non-metal or metalloid to those atoms.", "Electrons between the atoms, as in an electride, count as an atom's unless the density has a maximum there.", "The values leave out spin–orbit coupling."], "caution": "Some of these results are doubtful; see the notes after them.", "values": {"mean_charges_e": {"Sc": null, "Te": -1.68}, "mean_basin_volumes_Å3": {"Sc": 20.2, "Te": 36.5}, "electrons_outside_the_atoms_per_formula_unit": null}, "structure": {"cell": {"a": 11.429, "b": 3.588, "c": 7.335, "beta": 105.96}, "sites": [["Sc", "2a", 0, 0, 0], ["Sc", "2a", 0.0174, 0, 0.5806], ["Sc", "2a", 0.3132, 0, 0.6755], ["Sc", "2a", 0.3511, 0, 0.2421], ["Sc", "2a", 0.6368, 0, 0.3294], ["Te", "2a", 0.6964, 0, 0.9239]], "relaxed_in": "r²SCAN", "starting_structure": "a calculated one from the Alexandria database"}, "ground_state": {"method": "r²SCAN", "program": "our DFT code", "energy_above_hull_meV_per_atom": 123, "magnetic_order": "ferrimagnetic", "kind_of_order_is_decided_in_this_method": false}, "notes_on_the_results": {"notes": ["The density has maxima away from the nuclei, whose 0.94 electrons per formula unit belong to no atom.", "Some are so faint that a small change of the density could remove them. Sc has +0.52 e with them and about +0.34 without, so its charge is not settled.", "The basins leave out 5% of the cell, where the density is under 0.001 electrons per bohr³ or belongs to no atom.", "The remaining notes are on the crystal's structure and ground state.", "DFT often gives a metal weak moments that the real one lacks, so this one's may not be real."]}, "run_times": {"this_property": ["Our DFT code, r²SCAN single point with Bader charges, 2 runs (6 atoms, 768 k-points, spin-polarised): 85 s to 3.8 min each on 16 vCPUs (AMD EPYC)."]}}